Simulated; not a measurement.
{"material": "amorphous As₁₉Se₄₇Te₃₄", "nominal_atomic_percent": {"As": 19.0, "Se": 47.0, "Te": 34.0}, "how_its_cells_were_made": "A learned potential (a NEP) cooled 6 melts of about 100 atoms (starting temperature 1200 K) at 0.7 K/ps, under 0.3 GPa, and another, PET-MAD, annealed them. VASP, in r²SCAN+rVV10 without spin, then relaxed each glass's atoms and volume at 0 K. The melts were cooled under a load, which was chosen to bring six trial glasses near their measured densities. So fast a quench leaves more disorder than a real glass has, and the composition may really crystallise or unmix.", "cells": 6, "density": {"method": "The volume that VASP's r²SCAN+rVV10 gave after the learned potential's quench.", "known_error": "It was about 4% under the measured density in 32 chalcogenide glasses and films.", "g_per_cm3": 4.92}, "thermal_conductivity": {"method": "Calculated by the harmonic theory of Allen and Feldman, in r²SCAN+rVV10 without spin, by our plane-wave PAW DFT code. That relaxed each cell's atoms again at its volume, to 0.003 eV/Å, and found its force constants by perturbation theory, at 300 eV and Γ. They were interpolated to 4×4×4 wavevectors, with the long-ranged forces of the Born charges. Those forces are left out in cell 6, where the filled and empty levels at that k-point, which may be a defect's, lie within 0.5 eV, and the levels there are smeared by 0.05 eV. A mode's diffusivity sums its couplings to the others by the heat flux, and we gave that sum's delta function a Gaussian's standard deviation of 0.3 to 0.32 meV, which is four spacings of the lower half of the modes. The modes have Bose–Einstein statistics, and the structure is frozen at every temperature. Anharmonicity, the long free paths of sound waves, any electrons' heat and a film's interfaces are left out.", "known_error": "It usually reads low, and it failed its check on changes. For about 35 chalcogenide glasses and films at room temperature, it gave a median of about 0.75 of the measured value, and 0.6 to 1.15 for eight in ten. Most bulk selenides read about 0.7, as did Ge₂Sb₂Te₅, the best-measured film, while one laboratory's films and two Te-rich glasses mostly read high. It followed the changes among bulk Ge–Ga–Se glasses, but among like tellurides it did worse than assuming none. Other temperatures are unchecked, and many such glasses soften or crystallise below 600 K.", "numerical_tests": "In tests on about ten chalcogenide cells, another k-point moved the value at 300 K by up to 4%, and the recommended 500 eV by about 1% at most. Leaving out the Born charges' forces lowered it by 2 to 6%. VASP's force constants, with our own sum, gave 7% more in one cell. Twice the atoms moved GeSe₂'s by −1 ± 3%.", "cautions": ["Some of these results are doubtful; see the notes after them."], "at_300_k_w_per_m_k": 0.137, "its_standard_error_over_the_cells": 0.002, "by_cell_at_300_k_w_per_m_k": {"1": 0.133, "2": 0.141, "3": 0.141, "4": 0.128, "5": 0.137, "6": 0.142}, "thermal_diffusivity_at_300_k_mm2_per_s": 0.11, "by_temperature_w_per_m_k": {"100 K": 0.128, "150 K": 0.133, "200 K": 0.135, "250 K": 0.136, "300 K": 0.137, "400 K": 0.137, "500 K": 0.138, "600 K": 0.138}, "notes_on_the_results": {"cautions": ["In cells 1, 2, 4 and 5, some interpolated modes away from Γ are imaginary, and are left out.", "In cell 4, halving or doubling the Gaussian changes the value at 300 K by 13%.", "In cell 4, halving or doubling the Gaussian changes the value at 100 K by 15%."]}}, "minimum_thermal_conductivity": {"method": "Cahill and Pohl's formula, for comparison, with the speeds of sound from Voigt's averages of VASP's r²SCAN+rVV10 elastic constants. For those a learned potential proposed how the ions follow a strain.", "known_error": "It reads high. For about 35 chalcogenides, the value at 300 K was a median 1.3 times the measured one, and 1.1 to 2.1 for eight in ten. Such cells' Young's moduli average about 14% under the measured ones, so the speeds are probably a little low.", "longitudinal_and_transverse_speeds_km_per_s": [2.08, 1.11], "at_300_k_w_per_m_k": 0.24, "at_high_temperature_w_per_m_k": 0.24}, "thermodynamics": {"method": "Our harmonic sums over the same r²SCAN+rVV10 modes of our DFT code, at constant volume.", "known_error": "They weren't checked against measurements. They leave out anharmonicity, expansion, the glass transition and the configurational entropy.", "heat_capacity_j_per_g_k": {"100 K": 0.202, "150 K": 0.23, "200 K": 0.243, "250 K": 0.25, "300 K": 0.254, "400 K": 0.258, "500 K": 0.259, "600 K": 0.26}, "vibrational_entropy_at_300_k_j_per_k_and_mole_of_atoms": 46.2, "zero_point_energy_mev_per_atom": 21.8}, "vibrations": {"method": "Our sums over the same harmonic r²SCAN+rVV10 modes and Allen–Feldman diffusivities of our DFT code, with the cells pooled. A participation ratio is 1 where all atoms share a mode's energy equally.", "known_error": "They weren't checked against measurements. In four cells of various glasses, VASP's wavenumbers agreed within about 5 cm⁻¹ (root mean square). So small a cell describes the lowest band poorly, and overstates a localised mode's participation ratio.", "columns": ["per cent of the modes", "their mean diffusivity in mm²/s", "per cent of the conductivity at 300 K", "their mean participation ratio at Γ", "per cent of the infrared intensity at Γ, by the Born charges of cells 1, 2, 3, 4 and 5"], "by_wavenumber_per_cm": {"0 to 20": [4.0, 0.429, 16.2, 0.42, 0.9], "20 to 40": [11.7, 0.251, 27.8, 0.48, 3.1], "40 to 60": [13.5, 0.179, 22.9, 0.47, 4.9], "60 to 80": [12.8, 0.127, 15.2, 0.44, 7.7], "80 to 100": [11.2, 0.083, 8.7, 0.36, 7.1], "100 to 120": [7.3, 0.048, 3.2, 0.22, 5.7], "120 to 140": [4.3, 0.026, 1.0, 0.13, 6.7], "140 to 160": [4.2, 0.018, 0.7, 0.09, 7.8], "160 to 180": [4.7, 0.019, 0.8, 0.08, 10.5], "180 to 200": [4.9, 0.016, 0.7, 0.08, 10.3], "200 to 220": [6.4, 0.019, 1.0, 0.1, 14.7], "220 to 240": [6.2, 0.019, 1.0, 0.11, 10.2], "240 to 260": [5.6, 0.012, 0.5, 0.09, 6.4], "260 to 280": [3.2, 0.011, 0.3, 0.06, 4.0], "280 to 300": [0.1, 0.003, 0.0, 0.03, 0.0]}}, "dielectric_response": {"method": "Perturbation theory in r²SCAN+rVV10 by our DFT code, on one shifted k-point, with the ions' part from the harmonic modes at Γ. One soft mode can dominate that part in a cell, so these are medians over cells 1, 2, 3, 4 and 5.", "known_error": "These weren't checked against measurements, and defect levels in a quenched cell's gap can inflate them. In 99 chalcogenide cells the electronic constant was a median 6% above that of a method in VASP, and the static one 9%. In cells 1, 2, 3, 4 and 5, the program warned that the k-points may be too few for this response.", "electronic_dielectric_constant": 12.2, "static_dielectric_constant": 23.6, "mean_born_charges_e": {"As": 1.75, "Se": -1.19, "Te": 0.65}}, "run_times": ["r²SCAN+rVV10 relaxation, perturbation theory with a field and Allen–Feldman sums in our DFT code, 5 runs (97 to 103 atoms): 1,011 to 3,830 s each on 16 vCPUs (AMD EPYC).", "r²SCAN+rVV10 relaxation, perturbation theory and Allen–Feldman sums in our DFT code (103 atoms): 2,970 s on 16 vCPUs (AMD EPYC)."]}